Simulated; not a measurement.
{"formula": "C30H18N6O4S12", "space_group": "P-1", "property": "spin–orbit splittings at the band edges", "method": {"name": "r²SCAN with spin–orbit coupling", "program": "dft", "known_error": "In our tests on 11 semiconductors with no atom heavier than tellurium, r²SCAN's split-off energies were typically 5% under the measured ones (in Carrier and Wei, arXiv:cond-mat/0403409), while its gaps are usually too narrow, and its spin splittings have had only one test against measurement (Sakano et al., arXiv:1205.3005)."}, "notes": ["The bands, and so the gap, were made self-consistent with spin–orbit coupling, with no atom moved.", "The crystal has an inversion, which with time reversal keeps every level twofold, so no band's spins are split.", "Coordinates of k are in the reciprocal axes of the conventional cell."], "caution": "The crystal's structure or ground state is in some doubt; see the notes after the results.", "values": {"r²SCAN_gap_without_the_coupling_eV": 0.4, "r²SCAN_gap_with_the_coupling_eV": 0.4, "valence_top_at": "zone-boundary point k = (0.5, 0, −0.5)", "conduction_bottom_at": "zone-boundary point k = (0, 0, 0.5)", "valence_spin_splitting_meV": 0, "valence_spin_splitting_coefficient_α_eV_Å": 0, "conduction_spin_splitting_meV": 0, "conduction_spin_splitting_coefficient_α_eV_Å": 0}, "structure": {"cell": {"a": 9.623, "b": 10.22, "c": 10.485, "alpha": 93.12, "beta": 114.59, "gamma": 110.49}, "sites": [["C", "2i", 0.0387, 0.1809, 0.1412], ["C", "2i", 0.0609, 0.8443, 0.6624], ["C", "2i", 0.1364, 0.2083, 0.0744], ["C", "2i", 0.1577, 0.5352, 0.8392], ["C", "2i", 0.2026, 0.8908, 0.7897], ["C", "2i", 0.2129, 0.5665, 0.9843], ["C", "2i", 0.2496, 0.9557, 0.5298], ["C", "2i", 0.2575, 0.2556, 0.897], ["C", "2i", 0.3587, 0.6859, 0.3575], ["C", "2i", 0.3725, 0.528, 0.5238], ["C", "2i", 0.383, 0.9169, 0.6388], ["C", "2i", 0.394, 0.2967, 0.0278], ["C", "2i", 0.4271, 0.593, 0.4272], ["C", "2i", 0.4354, 0.6407, 0.9467], ["C", "2i", 0.4484, 0.4278, 0.5996], ["H", "2i", 0.0333, 0.483, 0.7498], ["H", "2i", 0.1474, 0.5505, 0.0478], ["H", "2i", 0.2516, 0.9445, 0.4265], ["H", "2i", 0.2624, 0.2673, 0.7967], ["H", "2i", 0.2671, 0.0652, 0.5659], ["H", "2i", 0.292, 0.5634, 0.7169], ["H", "2i", 0.3555, 0.8038, 0.6069], ["H", "2i", 0.4633, 0.6597, 0.1579], ["H", "2i", 0.5063, 0.9839, 0.6502], ["O", "2i", 0.2693, 0.5515, 0.5524], ["O", "2i", 0.3953, 0.368, 0.6803], ["N", "2i", 0.3031, 0.7616, 0.2967], ["N", "2i", 0.297, 0.5817, 0.8183], ["N", "2i", 0.3842, 0.632, 0.0485], ["S", "2i", 0.0404, 0.8313, 0.4881], ["S", "2i", 0.0627, 0.1822, 0.8873], ["S", "2i", 0.1275, 0.2024, 0.3283], ["S", "2i", 0.18, 0.8918, 0.9479], ["S", "2i", 0.3538, 0.2621, 0.1742], ["S", "2i", 0.41, 0.9575, 0.8201]], "relaxed_in": "r²SCAN+rVV10", "starting_structure": "a measured one from the Crystallography Open Database"}, "ground_state": {"method": "r²SCAN+rVV10", "program": "dft", "energy_above_hull_meV_per_atom": 295, "magnetic_order": "none"}, "notes_on_the_results": {"notes": ["Without the coupling, neither edge is a threefold level that lies clear of the other bands, so no split-off energy is given.", "The remaining notes are on the crystal's structure and ground state.", "In r²SCAN+rVV10, a gap as narrow as this crystal's is often half the real one, or less."]}, "run_times": {"this_property": ["r²SCAN single point, 2 runs (70 atoms): 6 s (12 k-points) and 15 s (48 k-points) on 16 vCPUs (AMD EPYC).", "r²SCAN single point with band energies, 3 runs (70 atoms, 36 k-points): from 17 s (bands at 30 k-points) to 39 s (bands at 126 k-points) on 16 vCPUs (AMD EPYC), summing to 81 s.", "r²SCAN+SOC single point with band energies (70 atoms, 3×3×3 k-mesh, with a search for the band edges over many further k-points): 31 s on 16 vCPUs (AMD EPYC).", "Together these used 35 vCPU-minutes."]}}